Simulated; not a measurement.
{"property": "core-level binding energies and their shifts (XPS)", "surface": "bare β-Ga₂O₃(010)", "species": "EtSH (ethanethiol), after a reaction on the surface. It is split into C2H5S (bonded to the surface's Ga) and H (bonded to the surface's O). Within the adsorbate 1 S–H bond opened. Within the slab 1 Ga–O bond formed.", "structure_from": "r²SCAN+rVV10 in our DFT code relaxed it, after a search with a learned potential. That search was for the whole adsorbate and met this product on the way, so other products may lie lower, and the barrier to it wasn't calculated. In that functional it lies at -2.98 eV from the clean slab and the free adsorbate.", "series": ["Core levels of the products of the adsorption of ethyl compounds, EtX, on bare β-Ga₂O₃(010), changing the head group X", "Core levels of the products of the adsorption of EtSH on bare oxides, changing the oxide", "Core levels of the products of the adsorption of EtSH on β-Ga₂O₃(010), changing how the surface is ended"], "slab": "The slab was cut from the bulk crystal, with 6 planes, of which the lowest 2 are held. Its back is bare and relaxed. Here its cell has 48 Ga, 72 O, 2 C, S and 6 H in all, on 1.37 nm², which makes 0.73 of the added species per nm². The clean face is metastable, as a rearranged form of a slab of 120 atoms lies about 1.2 eV lower in r²SCAN+rVV10.", "definition": "A binding energy is the energy that takes one electron out of that atom's core shell, with the other electrons relaxed and the nuclei held, as in the main line of an X-ray photoelectron spectrum (XPS). It counts from the clean face's vacuum level, with the substrate's own lines held where they are on the clean face, as spectra are aligned in practice. A measured spectrum counts from the sample's Fermi level, and so lies several eV lower, so it's the distances between the lines here, the substrate's included, that compare with one. A shift is this line less the other, so that a positive one is a higher binding energy. Its initial-state part is the change in the depth of the shell's Kohn–Sham level without a hole, and its final-state part is the rest, which is negative where the hole is better screened. Satellites, multiplets and vibrations are left out.", "method": "Plane-wave PAW DFT in VASP 6.6.1, in r²SCAN, HSE06 and PBEsol, all on that one structure, with a cutoff of 450 eV, real-space projectors, Gaussian smearing of 0.05 eV, the Γ point, and the Coulomb kernel cut off across the vacuum. The PAW files are Ga_d, O, C, S_GW and H. Each energy is the difference of two self-consistent total energies, with and without the hole (ΔSCF). The hole is spherical and has no spin, and the rest of the core is frozen. The runs have no spin. The electron leaves the slab. Our own classical correction turns the thin slab, with a hole in every cell, into a thick solid with one hole. It treats the hole as a charge in a layered dielectric (after Komsa and Pasquarello, Phys. Rev. Lett. 110, 095505, 2013), whose permittivity is the slab's own answer to a field in r²SCAN. With a hole the bands' fillings are held, with few or no empty bands, so VASP's warnings of too few bands and of their order are expected. The energy is minimised until a step gains under 3 meV, or for at most 16 steps (twice, if those still gain over 30), in PBEsol from the ground state's orbitals, and then in each other functional from the last one's. That aims at the state which grows out of the ground state, though where the hole pulls an empty level down, electrons can drift into it. Charges are Bader's, from critic2, and count the hole's own. They're only a rough guide to a shift, since a hole makes its atom's basin swell, and the border between two atoms of one element moves easily. So a species' gain of Bader electrons overstates what the hole draws from the slab, most of all where its atom is bonded to the surface. A bond here is a distance within about 0.4 Å of the sum of two covalent radii.", "scale": "The calculation gives only differences, so each functional is made to match one measured line of each element, which no shift depends on: S 2p3/2 at 170.2 eV in H2S gas (as given by Jolly, 1980); C 1s at 290.84 eV in CH4 gas (as given by Wang and Chong, 2025); Ga 2p3/2 at 1116.4 eV from the Fermi level in gallium (as given by the X-Ray Data Booklet), with HSE06 made to match r²SCAN on GaMe3 gas instead; O 1s at 539.9 eV in H2O gas (as given by Ozaki et al., 2016). ", "known_errors": "Our lab check was on OH, water and small molecules on oxides, half of them on TiO₂. r²SCAN missed 14 measured shifts between two lines of one element in one sample by 0.30 eV on average, or 11% of their mean size (HSE06 by 0.31 eV and PBEsol by 0.29 eV), and by 1.1 at most, and had the right sign in 14 of the 14 of 0.2 eV or more. It missed 4 distances between lines of unlike elements by 0.34 eV on average, or 0.16% (HSE06 by 0.26 eV and PBEsol by 0.53 eV), and by 0.5 at most. That met our own marks. It had no case like this one, with such a species on this sort of substrate, so these values' errors may be larger. The scale of Ga is set in a metallic crystal, and carries over to other materials less well. On such scales r²SCAN's binding energies of gases were off from measurements by -0.1 to +0.1 eV for Sn, -1.2 to -0.3 eV for Ti, -1.1 to -0.3 eV for Cr, +0.3 to +0.4 eV for Fe and +0.2 to +0.9 eV for Co (at most 0.3%), and no other element was tested. A distance between such a line and another element's has that error too, and shifts between like compounds should be surer. On the molecules by which we chose the PAW files, r²SCAN's shifts differed on average from those of all-electron PySCF, whose whole core relaxes, by 0.29 eV for S (6%; 6 molecules; 0.05 eV in the final-state part alone), 0.05 eV for C (1%; 10 molecules; 0.03 eV in the final-state part alone), 0.04 eV for Ga (2%; 4 molecules; 0.29 eV in the final-state part alone) and 0.03 eV for O (2%; 8 molecules; 0.05 eV in the final-state part alone). In tests on a few insulators and semiconductors, a line moved by 0.03 eV on average and 0.16 at most with the holes twice as far apart, at the same coverage (21 holes, in PBEsol); by 0.03 eV on average and 0.10 at most with a thicker slab (9 holes, in PBEsol); by 0.01 eV on average and 0.08 at most with a finer k-mesh (15 holes, in PBEsol); by 0.03 eV on average and 0.13 at most with a cutoff of 600 eV and exact projectors (9 holes, in r²SCAN). Between our thin slabs of one compound, the distance of the substrate's own lines from each other varies by up to about 0.4 eV (0.7 in SrTiO₃). No shift of a surface species from a free molecule was checked against measurements, and such a one also has the error of the face's vacuum level. The lines are for this coverage, and include the field of the species in the other cells. In three PBEsol tests outside metals, a quarter of the coverage moved a line by 0.14 to 0.37 eV, or 14 to 27% of the species' change to the vacuum level. A line also depends on its structure: bonds 0.02 Å shorter moved one molecule's Hf 4f by 0.22 eV.", "substrate": {"about": "Its own lines are of a hole on one atom near the clean slab's middle, which is only 4 Å under its outermost atoms, moved by their initial-state shifts to the mean of that element's atoms there.", "binding_energy_eV": {"Ga 2p3/2": {"r²SCAN": 1123.11, "HSE06": 1123.21, "PBEsol": 1122.89}, "O 1s": {"r²SCAN": 536.34, "HSE06": 536.29, "PBEsol": 536.42}}, "standard_deviation_of_those_atoms'_levels_in_r²SCAN_eV": {"Ga": 0.11, "O": 0.21}, "electronic_permittivity_in_the_slab's_middle_in_r²SCAN": 3.9, "change_of_the_vacuum_level_from_the_clean_face's_in_r²SCAN_eV": -0.64}, "lines": [{"line": "S 2p3/2", "atom": "S1", "which_is": "S in C2H5S, bonded to C, and to 2 Ga of the surface", "atoms_like_it_with_itself": 1, "bond_lengths_ang": {"C": [1.84], "surface Ga": [2.33, 2.38]}, "height_over_the_clean_face's_outermost_heavy_atom_ang": 1.6, "binding_energy_eV": {"r²SCAN": 168.63, "HSE06": 168.67, "PBEsol": 168.71}, "shifts": [{"from": "free EtSH's S bonded to H and C", "eV": {"r²SCAN": -0.54, "HSE06": -0.53, "PBEsol": -0.51}, "initial-state_part_in_r²SCAN_eV": 1.62, "final-state_part_in_r²SCAN_eV": -2.16}], "in_r²SCAN": {"bader_charge_without_and_with_the_hole_e": [-0.49, -0.31], "species'_gain_of_bader_electrons_with_the_hole": 0.44, "correction_for_the_hole's_images_already_included_eV": 2.39}}, {"line": "C 1s", "atom": "C2", "which_is": "C in C2H5S, bonded to 2 H, C and S", "atoms_like_it_with_itself": 1, "bond_lengths_ang": {"H": [1.09, 1.09], "C": [1.52], "S": [1.84]}, "height_over_the_clean_face's_outermost_heavy_atom_ang": 2.5, "binding_energy_eV": {"r²SCAN": 290.97, "HSE06": 291.02, "PBEsol": 290.98}, "shifts": [{"from": "free EtSH's C bonded to 2 H, C and S", "eV": {"r²SCAN": -0.57, "HSE06": -0.53, "PBEsol": -0.61}, "initial-state_part_in_r²SCAN_eV": 0.83, "final-state_part_in_r²SCAN_eV": -1.4}], "in_r²SCAN": {"bader_charge_without_and_with_the_hole_e": [0.01, -1.05], "species'_gain_of_bader_electrons_with_the_hole": 0.25, "correction_for_the_hole's_images_already_included_eV": 2.54}}, {"line": "C 1s", "atom": "C3", "which_is": "C in C2H5S, bonded to 3 H and C", "atoms_like_it_with_itself": 1, "bond_lengths_ang": {"H": [1.09, 1.09, 1.09], "C": [1.52]}, "height_over_the_clean_face's_outermost_heavy_atom_ang": 3.3, "binding_energy_eV": {"r²SCAN": 290.67, "HSE06": 290.69, "PBEsol": 290.65}, "shifts": [{"from": "free EtSH's C bonded to 3 H and C", "eV": {"r²SCAN": -0.23, "HSE06": -0.22, "PBEsol": -0.27}, "initial-state_part_in_r²SCAN_eV": 0.83, "final-state_part_in_r²SCAN_eV": -1.06}], "in_r²SCAN": {"bader_charge_without_and_with_the_hole_e": [-0.01, -1.08], "species'_gain_of_bader_electrons_with_the_hole": 0.17, "correction_for_the_hole's_images_already_included_eV": 2.7}}, {"line": "Ga 2p3/2", "atom": "Ga4", "which_is": "surface Ga bonded to 3 O, and to S of the species", "atoms_like_it_with_itself": 2, "bond_lengths_ang": {"O": [1.77, 1.84, 1.89], "species S": [2.38]}, "height_over_the_clean_face's_outermost_heavy_atom_ang": 0.0, "binding_energy_eV": {"r²SCAN": 1122.94, "HSE06": 1123.02, "PBEsol": 1122.79}, "shifts": [{"from": "the substrate's own line", "eV": {"r²SCAN": -0.17, "HSE06": -0.19, "PBEsol": -0.11}, "initial-state_part_in_r²SCAN_eV": 0.07, "final-state_part_in_r²SCAN_eV": -0.24}], "in_r²SCAN": {"bader_charge_without_and_with_the_hole_e": [1.75, 2.07], "correction_for_the_hole's_images_already_included_eV": 2.24}}, {"line": "O 1s", "atom": "O5", "which_is": "surface O bonded to H and 2 Ga", "atoms_like_it_with_itself": 1, "bond_lengths_ang": {"H": [0.96], "Ga": [1.83, 2.05]}, "height_over_the_clean_face's_outermost_heavy_atom_ang": -0.1, "binding_energy_eV": {"r²SCAN": 538.47, "HSE06": 538.45, "PBEsol": 538.4}, "shifts": [{"from": "the substrate's own line", "eV": {"r²SCAN": 2.13, "HSE06": 2.16, "PBEsol": 1.98}, "initial-state_part_in_r²SCAN_eV": 1.31, "final-state_part_in_r²SCAN_eV": 0.82}], "in_r²SCAN": {"bader_charge_without_and_with_the_hole_e": [-1.28, -0.79], "correction_for_the_hole's_images_already_included_eV": 2.2}}, {"line": "O 1s", "atom": "O6", "which_is": "surface O bonded to 4 Ga", "atoms_like_it_with_itself": 1, "bond_lengths_ang": {"Ga": [1.92, 1.98, 2.12, 2.12]}, "height_over_the_clean_face's_outermost_heavy_atom_ang": -1.6, "binding_energy_eV": {"r²SCAN": 536.83, "HSE06": 536.8, "PBEsol": 536.9}, "shifts": [{"from": "the substrate's own line", "eV": {"r²SCAN": 0.49, "HSE06": 0.51, "PBEsol": 0.48}, "initial-state_part_in_r²SCAN_eV": 0.78, "final-state_part_in_r²SCAN_eV": -0.29}], "in_r²SCAN": {"bader_charge_without_and_with_the_hole_e": [-1.3, -0.82], "correction_for_the_hole's_images_already_included_eV": 2.09}}, {"line": "Ga 2p3/2", "atom": "Ga7", "which_is": "surface Ga bonded to 4 O", "atoms_like_it_with_itself": 1, "bond_lengths_ang": {"O": [1.8, 1.83, 1.83, 2.12]}, "height_over_the_clean_face's_outermost_heavy_atom_ang": -0.7, "binding_energy_eV": {"r²SCAN": 1124.09, "HSE06": 1124.22, "PBEsol": 1123.83}, "shifts": [{"from": "the substrate's own line", "eV": {"r²SCAN": 0.99, "HSE06": 1.01, "PBEsol": 0.94}, "initial-state_part_in_r²SCAN_eV": 0.99, "final-state_part_in_r²SCAN_eV": 0.0}], "in_r²SCAN": {"bader_charge_without_and_with_the_hole_e": [1.87, 2.23], "correction_for_the_hole's_images_already_included_eV": 2.13}}], "agreement_of_the_functionals": {"shifts_whose_sign_they_agree_on": 7, "shifts_whose_sign_they_disagree_on": 0, "their_mean_span": "0.07 eV, or 10% of the shifts' mean size"}, "clean_face's_top_atoms'_binding_energies_in_r²SCAN_eV": ["O bonded to 2 Ga, 0.0 Å deep: 535.48", "Ga bonded to 3 O, 0.4 Å deep: 1123.61", "O bonded to 3 Ga, 0.0 Å deep: 536.66", "Ga bonded to 4 O, 0.4 Å deep: 1123.31", "Ga bonded to 6 O, 1.5 Å deep: 1123.10", "O bonded to 4 Ga, 1.7 Å deep: 536.50", "Ga bonded to 4 O, 1.5 Å deep: 1122.93", "O bonded to 3 Ga, 1.7 Å deep: 536.18"], "structure": {"about": "In Å, with z along the outward normal. The atoms with lines are numbered, and the rest of the species and the slab's nearest atoms follow.", "cell_ang": [[11.595, 0.0, 0.0], [-2.913, 11.854, 0.0], [0.0, 0.0, 22.0]], "atoms": ["S1 0.00 0.00 0.00", "C2 -0.96 1.29 0.89", "C3 -2.11 0.64 1.63", "Ga4 1.18 1.24 -1.66", "O5 2.68 -2.01 -1.71", "O6 4.36 -3.63 -3.21", "Ga7 4.39 -1.71 -2.31", "H -2.67 1.41 2.17", "H -2.80 0.15 0.93", "H -1.77 -0.11 2.35", "H -1.31 2.00 0.15", "H -0.26 1.77 1.57", "H 2.35 -1.62 -0.89", "O 2.81 1.91 -1.55", "O 5.92 -2.25 -1.55", "O 4.32 -0.10 -3.19", "O -0.19 2.47 -1.79", "O 1.25 0.11 -3.18", "Ga 2.85 -4.80 -3.13", "Ga 5.86 -4.06 -1.99", "Ga 1.35 -1.80 -3.25", "Ga 5.63 -3.86 -4.90", "Ga -1.35 -0.96 -1.64", "O -2.85 2.07 -1.65", "O 0.04 -2.21 -1.81", "Ga 4.25 -0.88 -4.89", "O 5.79 -1.95 -4.82", "O 1.31 -3.78 -3.38", "O 7.19 -3.72 -3.29", "O 2.66 -1.79 -4.72", "O 5.77 -5.75 -4.71", "O 5.71 -5.78 -1.66", "O 2.82 -5.77 -4.73", "Ga 1.32 1.11 -4.75", "O -2.94 -1.74 -1.53", "O 2.83 -5.86 -1.67"]}, "run_times": ["the ground state of a slab in VASP, in PBEsol and then r²SCAN and then HSE06, with its answer to a field (129 atoms): 2,731 s on 16 vCPUs (AMD EPYC).", "a core hole of a slab in VASP, in PBEsol and then r²SCAN and then HSE06, 7 runs (129 atoms): 1,570 to 2,275 s each on 16 vCPUs (AMD EPYC, Intel Xeon)."]}